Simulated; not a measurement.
{"formula": "LaPaN2Te", "space_group": "I4mm", "property": "relaxed structure and formation energy", "method": {"name": "r²SCAN", "program": "dft", "known_error": "On compounds of Pa to Cm in our tests, with or without rVV10, it missed over 50 measured formation enthalpies by 0.07 to 0.08 eV per atom and 147 volumes by 2.2% on average. Its competing phases and elements may have used any of our builds. Put on one zero, their energies agreed within 0.13 meV per atom in nine of ten, but about one magnetic run in fifty ended in another state."}, "notes": ["A learned potential took the relaxation's first steps, and DFT finished it. No distortion of lower symmetry was looked for, except any that an order of spins or orbitals brings, so the crystal may be unstable against one.", "The values with spin–orbit coupling rest on a further run, with no atom moved. All the others leave it out. With Pa to Cm we haven't tested the coupling's effect on the formation energy against measurement, and it can differ much between functionals and between programs.", "The hull is built from a list of measured and predicted phases of these elements, in the same method. Most of those were relaxed by a learned potential and then loosely by DFT, which in a few left the potential's cell as it was.", "In our tests the cohesive energies of Th to Cm missed by up to 1 eV per atom.", "Our list of phases has no other structure of this formula, so none was compared.", "Few compounds of Pa have been made, so a missing competing phase is likelier than usual.", "Protactinium has no stable isotope, so this crystal is radioactive.", "The gap in r²SCAN is typically 20 to 30% too narrow, by our tests.", "With spin–orbit coupling a gap in r²SCAN is usually too narrow, so it needn't be nearer the real one than the gap without."], "structure": {"cell": {"a": 4.026, "c": 13.046}, "sites": [["La", "2a", 0, 0, 0], ["Pa", "2a", 0, 0, 0.3239], ["N", "4b", 0, 0.5, 0.3941], ["Te", "2a", 0, 0, 0.6626]], "relaxed_in": "r²SCAN", "before_relaxation": {"source": "a calculated one from the Alexandria database", "space_group": "I4mm", "cell": {"a": 4.03, "c": 13.048}, "sites": [["La", "2a", 0, 0, 0], ["Pa", "2a", 0, 0, 0.3235], ["N", "4b", 0, 0.5, 0.3948], ["Te", "2a", 0, 0, 0.6641]]}}, "values": {"formation_energy_eV_per_atom": -1.952, "energy_above_hull_meV_per_atom": 0, "cohesive_energy_eV_per_atom": 6.38, "band_gap_eV": 1.47, "gap_is_direct": true, "least_direct_gap_eV": 1.47, "density_g_per_cm3": 8.25, "volume_Å3_per_atom": 21.14, "magnetic_order": "none", "formation_energy_with_spin_orbit_eV_per_atom": -1.962, "band_gap_with_spin_orbit_eV": 1.15, "least_direct_gap_with_spin_orbit_eV": 1.2, "dimensions_of_bonding": 3, "is_polar": true, "nearest_neighbours_Å": {"Pa–N": 2.21, "La–N": 2.44, "Pa–Te": 3.54}, "neighbours": {"La": "4 N at 2.44 Å and 4 Te at 3.55 Å [LaN₄Te₄ square antiprism]", "Pa": "4 N at 2.21 Å and 4 Te at 3.54 Å [PaN₄Te₄ square antiprism]", "N": "2 Pa at 2.21 Å (131° apart) and 2 La at 2.44 Å", "Te": "4 Pa at 3.54 Å and 4 La at 3.55 Å"}, "shortest_distances_of_other_pairs_Å": {"La–Pa": 3.66}, "lowest_mixture_of_other_formulas": [{"formula": "Pa7N12", "space_group": "R-3", "share_of_atoms": 0.372, "formation_energy_eV_per_atom": -1.9, "structure_is_by_analogy": true}, {"formula": "La4N2Te3", "space_group": "Pnma", "share_of_atoms": 0.3, "formation_energy_eV_per_atom": -1.913, "structure_is_from": "the Materials Project"}, {"formula": "La2Te3", "space_group": "Pnma", "share_of_atoms": 0.167, "formation_energy_eV_per_atom": -1.886, "structure_is_by_analogy": true}, {"formula": "Pa16N25", "space_group": "R3", "share_of_atoms": 0.161, "formation_energy_eV_per_atom": -1.964, "structure_is_by_analogy": true}], "energy_above_that_mixture_meV_per_atom": -41}, "notes_on_the_results": {"notes": ["Through its 4 N and 4 Te, La shares faces with 4 La and 1 Pa, edges with 8 Pa, and corners with 4 La and 4 Pa. Through its 4 N and 4 Te, Pa shares faces with 1 La and 4 Pa, edges with 8 La, and corners with 4 La and 4 Pa.", "The formation energy is relative to double hcp La, tetragonal Pa, N₂ molecules and trigonal Te.", "The relaxed crystal is itself among the listed phases, one from our own calculations.", "No moments survive from a start with parallel spins.", "The band gap is direct, at Γ."]}, "run_times": {"relaxation_and_ground_state": ["The learned potential PET-MAD, first guess at the structure, which DFT may not use (5 atoms): 14 s on 4 vCPUs (Intel Xeon).", "r²SCAN single point, 3 runs (5 atoms): from 5 s (75 k-points) to 9 s (400 k-points) on 4 vCPUs (AMD EPYC), summing to 23 s.", "r²SCAN relaxation (5 atoms, 100 k-points, 6 steps): 12 s on 4 vCPUs (AMD EPYC).", "r²SCAN single point with band energies, 2 runs (5 atoms, 100 k-points): 5 s (bands at 3 k-points) and 11 s (bands at 60 k-points) on 4 vCPUs.", "r²SCAN+SOC single point with band energies (5 atoms, 75 k-points, bands at 8 k-points): 10 s on 4 vCPUs (AMD EPYC).", "r²SCAN+SOC single point with band energies (5 atoms, 75 k-points, with a search for the band edges over many further k-points): 6 s on 16 vCPUs (AMD EPYC).", "Together these used 6.6 vCPU-minutes."]}}